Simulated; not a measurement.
{"formula": "NaCrVF6", "space_group": "P-31c", "property": "Bader charges", "method": {"name": "r²SCAN+U (U = 1 eV on Cr and 1 eV on V), with Bader's analysis of the density", "program": "our DFT code", "known_error": "In our tests on over 100 crystals, our DFT code's and VASP's mean charges of an element differed by 0.01 e in the median, and by about 0.3 e at most, in perchlorates, where our DFT code's match a calculation with all the electrons."}, "notes": ["A Bader charge is not an oxidation state: in a salt it's usually smaller, and in an alloy it also counts how the atoms share the space.", "Our own script averages the atoms' charges, and gives any maximum of the density on a bond between two like atoms of a non-metal or metalloid to those atoms.", "The remaining notes are on the crystal's structure and ground state.", "In our tests on five chlorides and bromides, the gap in r²SCAN with a U was up to 1.5 eV too narrow. We have tested no fluoride, whose gap may be several eV too narrow.", "r²SCAN+U can choose the wrong magnetic order, or give one to a crystal that really has none."], "caution": "The crystal's structure or ground state is in some doubt; see the notes after the results.", "structure": {"cell": {"a": 5.311, "c": 9.445}, "sites": [["Na", "2b", 0, 0, 0], ["Cr", "2c", "1/3", "2/3", 0.25], ["V", "2d", "2/3", "1/3", 0.25], ["F", "12i", 0.0231, 0.3685, 0.1399]], "relaxed_in": "r²SCAN+U (U = 1 eV on Cr and 1 eV on V)", "starting_structure": "a calculated one from the Alexandria database"}, "values": {"mean_charges_e": {"Na": 0.92, "Cr": 2.04, "V": 1.63, "F": -0.76}, "mean_basin_volumes_Å3": {"Na": 8.3, "Cr": 7.6, "V": 10.8, "F": 14.8}}, "ground_state": {"method": "r²SCAN+U", "program": "our DFT code", "energy_above_hull_meV_per_atom": 14, "magnetic_order": "ferromagnetic", "kind_of_order_is_decided_in_this_method": false}, "notes_on_the_results": {"notes": ["The remaining notes are on the crystal's structure and ground state.", "The crystal lies 14 meV per atom above another structure of this formula, one built by analogy with a form of NaMnCrF₆, in space group P321.", "The magnetic order is undecided, since the lowest states are too close to rank with confidence.", "The gap depends on the order: in r²SCAN+U and on the same k-points, another state, with opposed spins and no net moment, has a gap that is 0.05 eV wider."]}, "run_times": {"this_property": ["Our DFT code, r²SCAN+U single point with Bader charges (18 atoms, 192 k-points, spin-polarised): 22 s on 16 vCPUs (Intel Xeon)."]}}